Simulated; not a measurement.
{"formula": "YCuMg14O16", "space_group": "P4/mmm", "property": "electric field gradients and quadrupole couplings", "method": {"name": "r²SCAN", "program": "dft", "known_error": "In our tests on 74 crystals, 83 quadrupole couplings of various elements lay typically 10% from the measured ones, and within 25% four times in five, though small ones can be far off."}, "notes": ["The gradients are for atoms at rest. Vzz is the tensor's principal value of largest size. A coupling is the size of eQVzz/h, for the isotope's tabulated quadrupole moment Q (Stone, IAEA, INDC(NDS)-0833, 2021). A site's number counts its element's sites in the structure's order.", "The remaining notes are on the crystal's structure and ground state.", "r²SCAN binds monovalent Cu in oxides too weakly against divalent Cu and the metal, by about 0.1 eV for each Cu atom in our test against measurement. So it makes Cu₂O unstable against CuO and Cu, though the real one is stable.", "r²SCAN puts Cu's and Ag's filled d levels too high, so such a compound's gap is typically 0.8 to 1.5 eV too narrow, and can close."], "caution": "Some of these results are doubtful; see the notes after them.", "structure": {"cell": {"a": 8.586, "c": 4.268}, "sites": [["Y", "1a", 0, 0, 0], ["Cu", "1c", 0.5, 0.5, 0], ["Mg", "2f", 0, 0.5, 0], ["Mg", "4j", 0.2619, 0.2619, 0], ["Mg", "4m", 0.2652, 0, 0.5], ["Mg", "4o", 0.2563, 0.5, 0.5], ["O", "1b", 0, 0, 0.5], ["O", "1d", 0.5, 0.5, 0.5], ["O", "2e", 0, 0.5, 0.5], ["O", "4k", 0.2495, 0.2495, 0.5], ["O", "4l", 0.2577, 0, 0], ["O", "4n", 0.2347, 0.5, 0]], "relaxed_in": "r²SCAN", "starting_structure": "a calculated one from the Alexandria database"}, "values": {"sites": {"Y": {"Vzz_1e21_V_per_m2": -5.6, "asymmetry": 0.0}, "Cu": {"Vzz_1e21_V_per_m2": -3.75, "asymmetry": 0.0, "Vzz_axis": "along c (towards a neighbouring O)", "isotope": "63Cu", "quadrupole_coupling_size_MHz": 19.9, "highest_NQR_line_MHz": 9.97}, "Mg1": {"Vzz_1e21_V_per_m2": -1.57, "asymmetry": 0.46, "isotope": "25Mg", "quadrupole_coupling_size_MHz": 7.57, "highest_NQR_line_MHz": 2.19}, "Mg2": {"Vzz_1e21_V_per_m2": -0.61, "asymmetry": 0.82, "isotope": "25Mg", "quadrupole_coupling_size_MHz": 2.92, "highest_NQR_line_MHz": 0.797}, "Mg3": {"Vzz_1e21_V_per_m2": 0.099, "asymmetry": 0.27, "isotope": "25Mg", "quadrupole_coupling_size_MHz": 0.477, "highest_NQR_line_MHz": 0.141}, "Mg4": {"Vzz_1e21_V_per_m2": 0.34, "asymmetry": 0.16, "isotope": "25Mg", "quadrupole_coupling_size_MHz": 1.65, "highest_NQR_line_MHz": 0.493}, "O1": {"Vzz_1e21_V_per_m2": -5.46, "asymmetry": 0.0, "isotope": "17O", "quadrupole_coupling_size_MHz": 3.38, "highest_NQR_line_MHz": 1.01}, "O2": {"Vzz_1e21_V_per_m2": 2.6, "asymmetry": 0.0, "isotope": "17O", "quadrupole_coupling_size_MHz": 1.61, "highest_NQR_line_MHz": 0.483}, "O3": {"Vzz_1e21_V_per_m2": -0.65, "asymmetry": 0.39, "isotope": "17O", "quadrupole_coupling_size_MHz": 0.403, "highest_NQR_line_MHz": 0.118}, "O4": {"Vzz_1e21_V_per_m2": 0.27, "asymmetry": 0.04, "isotope": "17O", "quadrupole_coupling_size_MHz": 0.17, "highest_NQR_line_MHz": 0.051}, "O5": {"Vzz_1e21_V_per_m2": -2.66, "asymmetry": 0.1, "isotope": "17O", "quadrupole_coupling_size_MHz": 1.65, "highest_NQR_line_MHz": 0.494}, "O6": {"Vzz_1e21_V_per_m2": 0.42, "asymmetry": 0.91, "isotope": "17O", "quadrupole_coupling_size_MHz": 0.261, "highest_NQR_line_MHz": 0.07}}}, "ground_state": {"method": "r²SCAN", "program": "dft", "energy_above_hull_meV_per_atom": 105, "magnetic_order": "none"}, "notes_on_the_results": {"notes": ["By Löwdin's projections, Cu's d orbitals hold 9.93 electrons, and dxy + dx²−y² − (dxz + dyz)/2 − dz² is +0.02, with z along the axis of Vzz. These counts move charge from anions to cations, so they compare only between sites with like neighbours, and to about 0.03 electron. A positive imbalance makes Vzz more positive, but uneven p orbitals, which aren't counted, often outweigh it.", "Where the asymmetry is near 1, Vzz's sign and axis say little.", "The remaining notes are on the crystal's structure and ground state.", "Learned potentials relaxed some other structures of this formula and put them higher, and DFT didn't calculate them, so one may still be lower."]}, "run_times": {"this_property": ["r²SCAN single point with electric field gradients (32 atoms, 108 k-points): 44 s on 4 vCPUs (Intel Xeon).", "r²SCAN single point (32 atoms, 108 k-points): 53 s on 4 vCPUs (Intel Xeon).", "Together these used 6.5 vCPU-minutes."]}}